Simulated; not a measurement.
{"title": "First ligand exchange, on hydroxylated β-Ga₂O₃(010), with 5.8 terminal OH and 5.8 bridging OH per nm²: SnMe₄ binds at O–H and loses Me as CH₄", "sort": "first ligand exchange", "process": "Steps of this sort occur in a precursor's half-cycle of atomic layer deposition. These molecules and this surface are one of many combinations that were calculated for comparison, and need not be a working process.", "equation": "O–H* + SnMe₄ → O–SnMe₃* + CH₄", "notation": "A star marks what is bound to the surface. Me is methyl.", "surface": "hydroxylated β-Ga₂O₃(010), with 5.8 terminal OH and 5.8 bridging OH per nm²", "molecules": ["SnMe₄, tetramethyltin", "CH₄, methane"], "series": [{"series": "on several surfaces: SnMe₄ binds at X–H and loses Me as CH₄", "what_changes": "the surface", "here": "hydroxylated β-Ga₂O₃(010), with 5.8 terminal OH and 5.8 bridging OH per nm²"}, {"series": "on hydroxylated β-Ga₂O₃(010), with 5.8 terminal OH and 5.8 bridging OH per nm²: SnL₄ binds at O–H and loses L as HL", "what_changes": "the ligand L", "here": "Me"}], "method": {"slab": "The slab was cut from the bulk crystal, with 6 planes, of which the lowest 2 are held. Water was split on it, at places that were sought with the learned potential PET-MAD and ranked in r²SCAN+rVV10. Its back has the same ending, which is held too. The cell has r²SCAN+rVV10's own lattice constants. For this record DFT relaxed all but the 64 held atoms of the slab's 168 (Ga₄₈H₃₂O₈₈), in a periodic cell of 11.59 by 12.21 Å at 104° (1.37 nm²) that is 30 Å high.", "dft": "Plane-wave PAW DFT in our DFT code, with a cutoff of 540 eV (around which the plane waves fade out), the Γ point alone, Gaussian smearing of 0.01 eV and a dipole correction. Each gas is one molecule in a box, at the same cutoff. Structures were converged on r²SCAN+rVV10's own forces, to 0.03 eV/Å unless a doubt says otherwise, by our optimiser, in which a learned potential only chooses the next point. Each energy is then a single point with a search for lower electronic states, magnetic ones included. The values in HSE06-D3(BJ), rev-vdW-DF2, RPBE and ωB97M-V are such single points on r²SCAN+rVV10's structures, and not those methods' own minima or saddles. RPBE has no dispersion term, so can put a state that dispersion binds, as it does a large adsorbed molecule, far too high.", "search": "Paths were searched with the potential PET-MAD (PET-MAD-S 1.6, learned from r²SCAN without spin), with D3(BJ) added. From 32 choices of reacting atoms it relaxed 238 poses with the bonds half made, tried to climb from 35 of them to saddles, and drove the bonds from 20 other starts, and found 46 paths, repeats included. The choices were of these sorts: at an OH bonded to one Ga, with that group's own hydrogen; at an OH bonded to one Ga, with the proton of a neighbour, an OH bonded to one Ga; at an OH bonded to one Ga, with the proton of a neighbour, an OH bonded to two Ga; at an OH bonded to two Ga, with that group's own hydrogen, from a start that also touches an OH bonded to one Ga; at an OH bonded to one Ga, with that group's own hydrogen, from a start that also touches an OH bonded to two Ga. A second learned potential made 192 further searches for saddles and relaxed 200 poses of the adsorbed gas. The path that is given began as the second potential's proposal. 10 of the lowest paths were then tried in DFT. The record gives one that runs downhill from the gas if there is one, and otherwise the lowest, preferring those without side reactions. Each saddle has a negative curvature in DFT, and was followed down on both sides. A lower path, or another reaction altogether, may exist. Any barrier between the gas and the path's start wasn't searched for in DFT.", "zero_point_terms": "They are harmonic, from the vibrations of 14 atoms at and around the reacting bonds, with all the others held. Each is for r²SCAN+rVV10's own states, and needn't suit a method whose value is between others. None is given for a value whose free molecule isn't wholly among those atoms.", "warnings": "The optimiser's points go through the program's interface for dynamics, which can warn of a trajectory's energy whenever the search jumps to an unrelated structure. A real change of electronic state at a given structure shows against its single point, and is then listed as a doubt."}, "known_errors": ["This sort of step missed our check against measurements. Against 4 measured apparent activation energies, of silanes with silica's OH and of water with Al–CH₃, with zero-point terms added, r²SCAN+rVV10 was off by 0.27 eV on average (31% of their mean size), and too low in 2. On the same structures the error was 0.26 eV (30%) in HSE06-D3(BJ), 0.28 eV (33%) in rev-vdW-DF2, 0.48 eV (56%) in RPBE. Of 5 differences over 0.3 eV between those cases, r²SCAN+rVV10 had the right sign in 3, and was off by 0.45 eV (55%) on average. One reference was measured in supercritical CO₂, and one is our slope through two measured rates. No barrier of a metal precursor, or on a nitride, was checked. As a rough test of energies, one molecule's ligand exchanges in r²SCAN+rVV10 released this share of a whole cycle's measured heat, which includes the film's condensation: 72% for Al₂O₃.", "In 97 random steps of this kind, searched with one potential, a second search with twice the tries found a path more than 0.1 eV lower, or one with no barrier, in 16, where barriers averaged 0.9 eV. Three slower ones hadn't ended, and neither search can find a mechanism that wasn't among its routes.", "On our structures, mostly of non-metals, VASP's single points repeated 133 of r²SCAN+rVV10's barriers to 0.008 eV on average (1% of their mean size), and 159 reaction energies to 0.012 eV (1%). A finer k-mesh moved such values by under 0.01 eV on average (under 1%), and by 0.17 eV at most.", "Energies are electronic ones, extrapolated to no smearing, with no zero-point, thermal or entropy terms and no spin–orbit coupling. They hold for this slab and coverage, and the slab's size wasn't varied for this case."], "reacting_bonds": {"site_and_mechanism": "at an OH bonded to one Ga, with that group's own hydrogen, from a start that also touches an OH bonded to two Ga (as the search began, since a pair that it drew together doesn't meet on the path)", "bonds_to_form": ["H161–C174", "Sn169–O155"], "bonds_to_break": ["O155–H161", "Sn169–C174"], "pairs_that_the_search_drew_together": ["Sn169–O135"]}, "outcome": "One saddle was found on the path.", "values": [{"quantity": "barrier", "definition": "The energy of the saddle less that of the adsorbed complex. The path itself starts 0.12 eV above the latter, and no barrier between those two was calculated.", "eV": {"r²SCAN+rVV10": 1.38, "HSE06-D3(BJ)": 1.47, "rev-vdW-DF2": 1.36, "RPBE": 1.4, "ωB97M-V": 1.55}, "agreement": "The slab's 4 methods with dispersion span 0.19 eV, or 14% of r²SCAN+rVV10's value.", "zero_point_term_to_add_eV": {"r²SCAN+rVV10": -0.14}}, {"quantity": "saddle's energy from the gas", "definition": "The energy of the saddle less that of the reactants apart. It's negative where the saddle lies below the gas's level.", "eV": {"r²SCAN+rVV10": 0.73, "HSE06-D3(BJ)": 0.83, "rev-vdW-DF2": 0.87, "RPBE": 1.97, "ωB97M-V": 0.91}, "agreement": "The slab's 4 methods with dispersion agree on the sign, and span 0.18 eV, or 25% of r²SCAN+rVV10's value. RPBE, without dispersion, has the same sign as r²SCAN+rVV10."}, {"quantity": "reverse barrier", "definition": "The energy of the saddle less that of the path's end.", "eV": {"r²SCAN+rVV10": 2.04, "HSE06-D3(BJ)": 2.08, "rev-vdW-DF2": 2.0, "RPBE": 2.01, "ωB97M-V": 2.16}, "agreement": "The slab's 4 methods with dispersion span 0.16 eV, or 8% of r²SCAN+rVV10's value.", "zero_point_term_to_add_eV": {"r²SCAN+rVV10": -0.13}}, {"quantity": "largest rise", "definition": "Each method's own largest rise from one state to a later one, between the reactants and the products, among the states that it calculated. In r²SCAN+rVV10 it's from the adsorbed complex to the saddle.", "eV": {"r²SCAN+rVV10": 1.38, "HSE06-D3(BJ)": 1.47, "rev-vdW-DF2": 1.36, "RPBE": 1.97, "ωB97M-V": 1.55}, "agreement": "The slab's 4 methods with dispersion span 0.19 eV, or 14% of r²SCAN+rVV10's value.", "zero_point_term_to_add_eV": {"r²SCAN+rVV10": -0.14}}, {"quantity": "adsorption energy", "definition": "The energy of the adsorbed complex less that of the reactants apart. It's negative where the gas binds, before it reacts. Only places near the reacting sites were searched.", "eV": {"r²SCAN+rVV10": -0.65, "HSE06-D3(BJ)": -0.64, "rev-vdW-DF2": -0.49, "RPBE": 0.57, "ωB97M-V": -0.64}, "agreement": "The slab's 4 methods with dispersion agree on the sign, and span 0.16 eV, or 25% of r²SCAN+rVV10's value. RPBE, without dispersion, has the opposite sign to r²SCAN+rVV10."}, {"quantity": "reaction energy", "definition": "The energy of the products apart less that of the reactants apart. It's negative where the step releases energy. The surface after was relaxed from this path's end, and may not be in its lowest form.", "eV": {"r²SCAN+rVV10": -1.08, "HSE06-D3(BJ)": -1.04, "rev-vdW-DF2": -0.97, "RPBE": -0.34, "ωB97M-V": -1.01}, "agreement": "The slab's 4 methods with dispersion agree on the sign, and span 0.11 eV, or 10% of r²SCAN+rVV10's value. RPBE, without dispersion, has the same sign as r²SCAN+rVV10."}, {"quantity": "reaction energy to the lowest product found", "definition": "The same equation's energy, to the lowest product of a separate search over sites and conformers, which a learned potential proposed and DFT relaxed. No path to that product was calculated. This case's series take this value. Its route or site, before it relaxed: at an OH bonded to one Ga, with that group's own hydrogen. In it O154 is bonded to Ga126 and Sn169; Sn169 is bonded to O154, C178, C174 and C182.", "eV": {"r²SCAN+rVV10": -1.2, "HSE06-D3(BJ)": -1.18, "rev-vdW-DF2": -1.09, "RPBE": -0.43, "ωB97M-V": -1.13}, "agreement": "The slab's 4 methods with dispersion agree on the sign, and span 0.11 eV, or 9% of r²SCAN+rVV10's value. RPBE, without dispersion, has the same sign as r²SCAN+rVV10."}, {"quantity": "reaction energy before anything leaves", "definition": "The energy of the path's end less that of the reactants apart.", "eV": {"r²SCAN+rVV10": -1.3, "HSE06-D3(BJ)": -1.25, "rev-vdW-DF2": -1.13, "RPBE": -0.04, "ωB97M-V": -1.26}, "agreement": "The slab's 4 methods with dispersion agree on the sign, and span 0.17 eV, or 13% of r²SCAN+rVV10's value. RPBE, without dispersion, has the same sign as r²SCAN+rVV10."}, {"quantity": "desorption energy of what leaves", "definition": "The energy of the products apart less that of the path's end. It includes the surface's relaxation afterwards, and no barrier to it was searched for.", "eV": {"r²SCAN+rVV10": 0.23, "HSE06-D3(BJ)": 0.21, "rev-vdW-DF2": 0.17, "RPBE": -0.3, "ωB97M-V": 0.24}, "agreement": "The slab's 4 methods with dispersion agree on the sign, and span 0.07 eV, or 30% of r²SCAN+rVV10's value. RPBE, without dispersion, has the opposite sign to r²SCAN+rVV10.", "zero_point_term_to_add_eV": {"r²SCAN+rVV10": -0.05}}], "rate_constants": {"about": "log₁₀ of rates in s⁻¹ over one saddle at one site, by harmonic transition-state theory. Each takes its method's energies, and r²SCAN+rVV10's quantum vibrations of the atoms that the zero-point terms cover, with those under 50 cm⁻¹ raised to that. The spread is that of the methods with dispersion. It isn't the whole error, since tunnelling, other paths, anharmonic motion and the other atoms' entropy are left out. None is given where a barrier is too low for the theory, or from a molecule that the method binds by under 3kT. They haven't been checked against measurements, and aren't rates of growth or etching.", "tables": [{"of": "From the adsorbed complex over the saddle. The molecule can desorb instead, so this doesn't rank gases by how readily they react.", "rates": [{"celsius": 100, "log10_per_second": {"r²SCAN+rVV10": -4.5, "HSE06-D3(BJ)": -5.6, "rev-vdW-DF2": -4.2, "RPBE": null, "ωB97M-V": -6.7}, "spread_in_decades": 2.5}, {"celsius": 200, "log10_per_second": {"r²SCAN+rVV10": -0.9, "HSE06-D3(BJ)": -1.8, "rev-vdW-DF2": -0.7, "RPBE": null, "ωB97M-V": -2.7}, "spread_in_decades": 2.0}, {"celsius": 300, "log10_per_second": {"r²SCAN+rVV10": 1.4, "HSE06-D3(BJ)": 0.7, "rev-vdW-DF2": 1.6, "RPBE": null, "ωB97M-V": 0.0}, "spread_in_decades": 1.6}, {"celsius": 400, "log10_per_second": {"r²SCAN+rVV10": 3.1, "HSE06-D3(BJ)": 2.4, "rev-vdW-DF2": 3.2, "RPBE": null, "ωB97M-V": 1.8}, "spread_in_decades": 1.4}]}, {"of": "Backwards from the path's end over the saddle. The molecule can desorb instead, so this doesn't rank gases by how readily they react.", "rates": [{"celsius": 100, "log10_per_second": {"r²SCAN+rVV10": -14.2, "HSE06-D3(BJ)": -14.8, "rev-vdW-DF2": -13.7, "RPBE": null, "ωB97M-V": -15.9}, "spread_in_decades": 2.2}, {"celsius": 200, "log10_per_second": {"r²SCAN+rVV10": -8.8, "HSE06-D3(BJ)": -9.3, "rev-vdW-DF2": null, "RPBE": null, "ωB97M-V": -10.1}}, {"celsius": 300, "log10_per_second": {"r²SCAN+rVV10": -5.3, "HSE06-D3(BJ)": -5.6, "rev-vdW-DF2": null, "RPBE": null, "ωB97M-V": -6.4}}, {"celsius": 400, "log10_per_second": {"r²SCAN+rVV10": -2.8, "HSE06-D3(BJ)": null, "rev-vdW-DF2": null, "RPBE": null, "ωB97M-V": -3.7}}]}]}, "states": {"about": "All of these are r²SCAN+rVV10's, unless a key names another method. An atom's number is its place in the cell, and a bonded neighbour is any atom within about 1.3 times the sum of the covalent radii, which at a saddle can be a mere contact. Energies count from the surface before the step, with any arriving gas far away. An imaginary wavenumber is from DFT's curvature along a direction that the optimiser's model gave, so its size is a lower limit. Stiff vibrations are the harmonic ones above 1300 cm⁻¹, of the atoms around the reacting bonds alone. A slab's gap and edges are those of the whole thin slab at its k-points, surface states and underside included, so they aren't the material's own. Where a molecule has no bound empty level, its LUMO is a state of its box. The dipole is the whole cell's, and is positive where its positive end is on top.", "in_order": [{"state": "the surface before the step", "is": "a minimum", "lengths_Å": {"O155–H161": 0.96}, "stiff_vibrations_per_cm": [3320, 3829], "bonded_neighbours_Å": {"O135": "H147 0.99, Ga109 1.85, Ga127 1.94", "O155": "H161 0.96, Ga127 1.86", "H161": "O155 0.96"}, "bader_charges_e": {"O135": -1.29, "O155": -1.25, "H161": 0.57}, "gap_eV": {"r²SCAN+rVV10": 3.46, "HSE06-D3(BJ)": 4.69}, "band_edges_from_the_vacuum_eV": {"r²SCAN+rVV10": {"highest_filled": -6.92, "lowest_empty": -3.46}, "HSE06-D3(BJ)": {"highest_filled": -7.78, "lowest_empty": -3.09}}, "dipole_e_Å": -0.04}, {"state": "the arriving gas", "is": "a molecule of SnC₄H₁₂", "lengths_Å": {"Sn169–C174": 2.15}, "stiff_vibrations_per_cm": [1457, 1458, 3040, 3125, 3126], "bonded_neighbours_Å": {"Sn169": "C182 2.15, C178 2.15, C174 2.15, C170 2.15", "C174": "H175 1.09, H177 1.09, H176 1.09, Sn169 2.15"}, "bader_charges_e": {"Sn169": 1.61, "C174": -0.39}, "homo_lumo_gap_eV": {"r²SCAN+rVV10": 6.36, "HSE06-D3(BJ)": 6.59}}, {"state": "the adsorbed complex", "is": "a minimum off the path, the lowest that was found with the gas whole, which may lie at another site", "energy_eV": -0.65, "lengths_Å": {"Sn169–C174": 2.16, "H185–Ga126": 2.64, "H173–Ga127": 2.84}, "stiff_vibrations_per_cm": [1454, 1471, 2975, 3031, 3113, 3131, 3786], "bonded_neighbours_Å": {"Ga126": "O106 1.87, O131 1.89, O154 1.89, O138 1.94, O114 2.07", "Ga127": "O155 1.86, O107 1.88, O129 1.89, O135 1.94, O112 2.09", "Sn169": "C178 2.15, C170 2.16, C174 2.16, C182 2.17", "H173": "C170 1.09", "C174": "H175 1.09, H177 1.09, H176 1.09, Sn169 2.16", "H185": "C182 1.09"}, "bader_charges_e": {"Ga126": 2.0, "Ga127": 2.0, "Sn169": 1.6, "H173": -0.01, "C174": -0.42, "H185": -0.02, "sum over the atoms from the gas": 0.02}, "gap_eV": {"r²SCAN+rVV10": 3.32, "HSE06-D3(BJ)": 4.22}, "dipole_e_Å": -0.09}, {"state": "the path's start", "is": "a minimum", "energy_eV": -0.53, "lengths_Å": {"H161–C174": 2.6, "Sn169–O155": 3.3, "O155–H161": 0.96, "Sn169–C174": 2.16, "Sn169–O135": 4.77}}, {"state": "the saddle", "is": "a saddle", "energy_eV": 0.73, "lengths_Å": {"H161–C174": 1.54, "Sn169–O155": 2.2, "O155–H161": 1.11, "Sn169–C174": 2.55, "Sn169–O135": 4.13}, "angles_deg": {"O155–H161–C174": 159, "Sn169–C174–H161": 58, "H161–O155–Sn169": 74, "C174–Sn169–O155": 66}, "imaginary_wavenumber_per_cm": 849, "stiff_vibrations_per_cm": [1441, 1458, 1790, 2966, 3051, 3096, 3144], "bonded_neighbours_Å": {"O135": "H147 1.00, Ga109 1.86, Ga127 1.95", "O155": "H161 1.11, Ga127 1.87, Sn169 2.20", "H161": "O155 1.11, Sn169 2.18", "Sn169": "C178 2.14, C182 2.16, C170 2.18, C174 2.55, H161 2.18, O155 2.20", "C174": "H175 1.09, H176 1.09, H177 1.10, Sn169 2.55"}, "bader_charges_e": {"O135": -1.3, "O155": -1.31, "H161": 0.52, "Sn169": 1.79, "C174": -0.44}, "gap_eV": {"r²SCAN+rVV10": 1.91, "HSE06-D3(BJ)": 2.76}, "dipole_e_Å": -0.09}, {"state": "the path's end", "is": "a minimum", "energy_eV": -1.3, "lengths_Å": {"H161–C174": 1.09, "Sn169–O155": 2.0, "O155–H161": 2.46, "Sn169–C174": 3.77, "Sn169–O135": 3.81}, "bonded_neighbours_Å": {"O135": "H147 1.00, Ga109 1.85, Ga127 1.96", "O155": "Ga127 1.83, Sn169 2.00", "H161": "C174 1.09", "Sn169": "O155 2.00, C178 2.14, C182 2.15, C170 2.15", "C174": "H177 1.09, H176 1.09, H175 1.09, H161 1.09"}, "bader_charges_e": {"O135": -1.3, "O155": -1.31, "H161": 0.01, "Sn169": 1.8, "C174": -0.03}, "gap_eV": {"r²SCAN+rVV10": 3.07, "HSE06-D3(BJ)": 4.1}, "dipole_e_Å": 0.14}, {"state": "the surface after the step", "is": "a minimum", "lengths_Å": {"Sn169–O155": 2.0, "Sn169–O135": 3.93}, "stiff_vibrations_per_cm": [3074], "bonded_neighbours_Å": {"O135": "H147 1.00, Ga109 1.85, Ga127 1.96", "O155": "Ga127 1.83, Sn169 2.00", "Sn169": "O155 2.00, C178 2.14, C182 2.15, C170 2.15"}, "bader_charges_e": {"O135": -1.3, "O155": -1.31, "Sn169": 1.8}, "gap_eV": {"r²SCAN+rVV10": 3.05, "HSE06-D3(BJ)": 4.08}, "band_edges_from_the_vacuum_eV": {"r²SCAN+rVV10": {"highest_filled": -6.27, "lowest_empty": -3.23}, "HSE06-D3(BJ)": {"highest_filled": -6.94, "lowest_empty": -2.86}}, "dipole_e_Å": 0.13}, {"state": "the leaving gas", "is": "a molecule of CH₄", "lengths_Å": {"H161–C174": 1.09}, "bonded_neighbours_Å": {"H161": "C174 1.09", "C174": "H177 1.09, H175 1.09, H161 1.09, H176 1.09"}, "bader_charges_e": {"H161": -0.01, "C174": 0.02}, "homo_lumo_gap_eV": {"r²SCAN+rVV10": 9.74, "HSE06-D3(BJ)": 10.18}}]}, "structures": {"about": "Positions in Å of the reacting groups and the atoms that hold them, with the vacuum along +z. The slab is periodic in its plane, so two bonded atoms may be printed a cell apart. The minima and saddles are r²SCAN+rVV10's.", "the path's start": "Ga109 5.87 4.89 14.13; Ga127 5.48 7.85 15.54; O135 5.87 5.95 15.66; H147 5.36 5.46 16.36; O155 4.35 7.57 16.99; H161 3.84 8.34 17.24; Sn169 5.63 7.85 20.02; C170 7.15 8.20 18.52; H171 7.25 7.33 17.87; H172 8.11 8.39 19.00; H173 6.87 9.07 17.92; C174 3.94 9.16 19.71; H175 4.20 9.92 18.96; H176 3.67 9.67 20.63; H177 3.08 8.59 19.36; C178 5.03 5.79 20.07; H179 4.62 5.51 19.10; H180 5.89 5.16 20.29; H181 4.28 5.64 20.84; C182 6.51 8.38 21.92; H183 5.79 8.21 22.73; H184 7.40 7.78 22.12; H185 6.79 9.43 21.93", "the saddle": "Ga109 5.87 4.88 14.12; Ga127 5.49 7.85 15.54; O135 5.87 5.94 15.65; H147 5.36 5.46 16.35; O155 4.41 7.64 17.04; H161 3.57 8.18 17.52; Sn169 4.99 7.93 19.15; C170 7.05 7.71 18.47; H171 7.19 6.78 17.92; H172 7.73 7.72 19.33; H173 7.31 8.55 17.82; C174 2.60 8.66 18.63; H175 2.54 9.75 18.69; H176 2.34 8.27 19.62; H177 1.79 8.32 17.97; C178 4.39 6.14 20.15; H179 4.03 5.44 19.39; H180 5.23 5.69 20.67; H181 3.59 6.34 20.87; C182 5.07 9.77 20.27; H183 4.20 9.86 20.92; H184 5.99 9.80 20.86; H185 5.07 10.61 19.57", "the path's end": "Ga109 5.88 4.88 14.11; Ga127 5.47 7.84 15.55; O135 5.89 5.93 15.63; H147 5.36 5.44 16.33; O155 4.38 7.66 17.01; H161 2.09 7.99 17.86; Sn169 5.06 7.75 18.88; C170 7.19 7.66 18.57; H171 7.45 6.74 18.05; H172 7.74 7.71 19.51; H173 7.47 8.51 17.95; C174 1.33 8.20 18.61; H175 0.95 9.21 18.48; H176 1.77 8.11 19.61; H177 0.50 7.50 18.52; C178 4.22 6.06 19.90; H179 3.76 5.41 19.16; H180 5.00 5.50 20.42; H181 3.47 6.39 20.63; C182 4.48 9.64 19.72; H183 3.48 9.90 19.39; H184 4.49 9.57 20.81; H185 5.18 10.42 19.41"}, "run_times": ["search for the step's paths with the learned potential PET-MAD and D3(BJ) (185 atoms): 6,572 s on 16 vCPUs (AMD EPYC).", "first guesses at the step's saddles with the learned potential PET-MAD and D3(BJ) (185 atoms): 877 s on 16 vCPUs (AMD EPYC).", "searches for saddles and their ends with a learned potential, and not DFT, 3 runs (185 atoms): 35 to 328 s each on one shared H100.", "turning groups about their bonds, with no energies: 2 s on 4 vCPUs (Intel Xeon).", "relaxations with a learned potential, and not DFT, 2 runs (180 to 185 atoms): 40 to 42 s each on one shared H100.", "checks of the proposed structures with the learned potential PET-MAD and D3(BJ), 2 runs (185 atoms): 59 to 233 s each on 8 vCPUs (AMD EPYC, Intel Xeon).", "r²SCAN+rVV10 relaxation in our DFT code, with the learned potential PET-MAD choosing the steps, 11 runs (168 to 185 atoms): 45 to 227 s each on 16 vCPUs (AMD EPYC, Intel Xeon).", "r²SCAN+rVV10 single point in our DFT code, with a search for lower electronic states, 14 runs (168 to 185 atoms): 78 to 255 s each on 16 vCPUs (AMD EPYC, Intel Xeon, Intel Xeon 6975P-C).", "r²SCAN+rVV10 relaxation of a molecule in our DFT code, with the learned potential PET-MAD choosing the steps, 3 runs (5 to 17 atoms): 19 to 26 s each on 8 vCPUs (AMD EPYC).", "r²SCAN+rVV10 single point of a molecule in our DFT code, with a search for lower electronic states, 3 runs (5 to 17 atoms): 19 to 26 s each on 8 vCPUs (AMD EPYC).", "r²SCAN+rVV10 search for saddles and their ends in our DFT code, with the learned potential PET-MAD choosing the steps (185 atoms): 5,038 s on 16 vCPUs (Intel Xeon).", "search for the lowest product with the learned potential PET-MAD and D3(BJ) (185 atoms): 843 s on 16 vCPUs (AMD EPYC).", "rev-vdW-DF2 single point in our DFT code, with a search for lower electronic states, 2 runs (168 to 180 atoms): 69 to 84 s each on 16 vCPUs (AMD EPYC, Intel Xeon).", "RPBE single point in our DFT code, with a search for lower electronic states, 2 runs (168 to 180 atoms): 49 to 55 s each on 16 vCPUs (AMD EPYC).", "HSE06-D3(BJ) single point in our DFT code, with a search for lower electronic states (180 atoms): 28 s on one H100.", "ωB97M-V single point in our DFT code, with a search for lower electronic states (180 atoms): 53 s on one H100.", "rev-vdW-DF2 single point of a molecule in our DFT code, with a search for lower electronic states, 2 runs (5 to 17 atoms): 26 to 75 s each on 8 vCPUs (Intel Xeon).", "RPBE single point of a molecule in our DFT code, with a search for lower electronic states, 2 runs (5 to 17 atoms): 17 to 31 s each on 8 vCPUs (Intel Xeon).", "HSE06-D3(BJ) single point of a molecule in our DFT code, with a search for lower electronic states, 2 runs (5 to 17 atoms): 26 to 87 s each on 8 vCPUs (Intel Xeon).", "ωB97M-V single point of a molecule in our DFT code, with a search for lower electronic states, 2 runs (5 to 17 atoms): 109 to 442 s each on 8 vCPUs (Intel Xeon).", "HSE06-D3(BJ) single point in our DFT code, with a search for lower electronic states (168 atoms): 19 s on one H200.", "ωB97M-V single point in our DFT code, with a search for lower electronic states (168 atoms): 32 s on one H200.", "rev-vdW-DF2 single points on 4 structures in our DFT code, with a search for lower electronic states (185 atoms): 607 s on 16 vCPUs (Intel Xeon).", "RPBE single points on 4 structures in our DFT code, with a search for lower electronic states (185 atoms): 194 s on 16 vCPUs (AMD EPYC).", "HSE06-D3(BJ) single points on 4 structures in our DFT code, with a search for lower electronic states (185 atoms): 105 s on one H100.", "ωB97M-V single points on 4 structures in our DFT code, with a search for lower electronic states (185 atoms): 193 s on one H100.", "r²SCAN+rVV10 force constants by finite differences in our DFT code, 5 runs (168 to 185 atoms): 473 to 2,217 s each on 16 vCPUs (AMD EPYC, Intel Xeon).", "r²SCAN+rVV10 force constants by finite differences in our DFT code, 2 runs (5 to 17 atoms): 158 to 524 s each on 8 vCPUs (Intel Xeon)."]}